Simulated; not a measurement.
{"material": "amorphous Si₄₈Te₅₂", "nominal_atomic_percent": {"Si": 48.0, "Te": 52.0}, "how_its_cells_were_made": "A learned potential (a NEP) cooled 6 melts of about 100 atoms (starting temperature 1200 K) at 0.7 K/ps, under 0.3 GPa, and another, PET-MAD, annealed them. VASP, in r²SCAN+rVV10 without spin, then relaxed each glass's atoms and volume at 0 K. The melts were cooled under a load, which was chosen to bring six trial glasses near their measured densities. So fast a quench leaves more disorder than a real glass has, and the composition may really crystallise or unmix.", "cell": "Number 5 of 6. One cell's values scatter about the glass's.", "atoms_in_the_cell": {"Si": 48, "Te": 52}, "structure": {"method": "A learned potential's quench, last relaxed in r²SCAN+rVV10 by our DFT code.", "cubic_cell_side_angstrom": 14.76, "positions_angstrom": {"Si": [[10.94, 3.35, 4.36], [13.85, 11.11, 1.46], [12.61, 14.6, 1.5], [9.68, 14.25, 4.04], [4.19, 13.22, 11.41], [4.65, 4.21, 2.64], [3.09, 9.66, 10.44], [11.17, 5.44, 5.64], [0.79, 6.82, 11.15], [0.9, 2.41, 2.22], [8.47, 12.11, 11.94], [8.32, 2.52, 1.69], [13.36, 6.5, 12.1], [4.91, 10.95, 11.22], [2.49, 14.73, 8.5], [1.68, 8.71, 14.25], [9.71, 6.0, 7.45], [14.57, 12.96, 6.81], [7.39, 2.01, 5.14], [13.15, 12.45, 4.97], [11.7, 10.97, 6.08], [6.91, 4.39, 1.85], [5.89, 13.3, 4.18], [11.74, 13.31, 3.29], [1.43, 8.91, 11.96], [13.4, 1.81, 2.53], [5.73, 0.87, 3.91], [3.79, 2.07, 3.21], [1.32, 10.96, 9.49], [9.23, 1.84, 3.73], [10.14, 9.39, 5.29], [0.44, 10.74, 7.34], [10.69, 5.2, 9.48], [6.35, 5.8, 12.73], [2.43, 5.12, 11.07], [3.27, 7.0, 14.69], [3.22, 7.88, 8.92], [10.19, 2.69, 0.25], [14.46, 8.91, 0.72], [6.01, 9.58, 12.81], [1.2, 13.27, 9.77], [4.86, 8.69, 14.64], [8.87, 13.76, 6.25], [7.22, 5.98, 0.15], [6.99, 4.3, 5.37], [9.57, 3.86, 11.15], [2.92, 5.65, 1.79], [10.43, 4.33, 13.29]], "Te": [[7.08, 3.61, 11.67], [11.69, 7.32, 10.39], [10.45, 1.63, 10.55], [9.17, 8.49, 7.47], [12.89, 1.77, 5.02], [10.99, 0.37, 14.4], [8.35, 5.55, 3.64], [6.61, 0.68, 1.44], [4.25, 11.97, 3.08], [10.83, 12.25, 11.58], [4.63, 5.04, 5.06], [11.38, 11.05, 2.07], [0.95, 4.46, 0.7], [14.26, 10.34, 11.19], [0.38, 11.69, 3.59], [14.47, 7.64, 2.95], [4.43, 8.93, 7.01], [1.82, 13.66, 12.16], [8.41, 1.26, 7.33], [13.07, 9.39, 7.45], [1.62, 2.75, 11.15], [12.95, 4.14, 12.89], [1.99, 14.09, 6.1], [7.1, 11.14, 9.92], [13.38, 5.3, 6.72], [7.85, 10.75, 14.01], [11.9, 3.84, 1.92], [6.68, 12.51, 6.39], [6.48, 7.93, 1.64], [2.36, 7.3, 3.62], [12.19, 3.33, 8.61], [11.2, 7.45, 4.02], [8.31, 10.18, 3.75], [3.92, 4.97, 13.23], [7.77, 14.53, 12.23], [4.84, 14.48, 9.3], [12.65, 8.32, 13.82], [1.51, 2.29, 8.43], [2.51, 0.56, 1.6], [0.77, 7.19, 8.62], [4.19, 5.57, 9.35], [9.69, 6.47, 14.5], [3.2, 10.55, 0.35], [10.44, 12.47, 7.74], [13.6, 13.77, 9.02], [8.01, 12.88, 2.62], [1.77, 2.99, 4.5], [5.25, 14.33, 13.35], [14.21, 13.22, 0.08], [2.18, 10.0, 5.66], [6.87, 7.76, 11.24], [7.49, 4.86, 7.76]]}}, "density": {"method": "The volume that VASP's r²SCAN+rVV10 gave after the learned potential's quench.", "known_error": "It was about 4% under the measured density in 32 chalcogenide glasses and films.", "g_per_cm3": 4.12}, "thermal_conductivity": {"method": "Calculated by the harmonic theory of Allen and Feldman, in r²SCAN+rVV10 without spin, by our plane-wave PAW DFT code. That relaxed the cell's atoms again at its volume, to 0.003 eV/Å, and found its force constants by perturbation theory, at 300 eV and Γ. They were interpolated to 4×4×4 wavevectors, with the long-ranged forces of the Born charges. A mode's diffusivity sums its couplings to the others by the heat flux, and we gave that sum's delta function a Gaussian's standard deviation of 0.44 meV, which is four spacings of the lower half of the modes. The modes have Bose–Einstein statistics, and the structure is frozen at every temperature. Anharmonicity, the long free paths of sound waves, any electrons' heat and a film's interfaces are left out.", "known_error": "It usually reads low, and it failed its check on changes. For about 35 chalcogenide glasses and films at room temperature, it gave a median of about 0.75 of the measured value, and 0.6 to 1.15 for eight in ten. Most bulk selenides read about 0.7, as did Ge₂Sb₂Te₅, the best-measured film, while one laboratory's films and two Te-rich glasses mostly read high. It followed the changes among bulk Ge–Ga–Se glasses, but among like tellurides it did worse than assuming none. Other temperatures are unchecked, and many such glasses soften or crystallise below 600 K.", "at_300_k_w_per_m_k": 0.149, "along_x_y_and_z_at_300_k_w_per_m_k": [0.154, 0.148, 0.144], "by_temperature_w_per_m_k": {"100 K": 0.126, "150 K": 0.137, "200 K": 0.143, "250 K": 0.147, "300 K": 0.149, "400 K": 0.151, "500 K": 0.152, "600 K": 0.153}}, "dielectric_response": {"method": "Perturbation theory in r²SCAN+rVV10 by our DFT code, on one shifted k-point, with the ions' part from the harmonic modes at Γ. One soft mode can dominate that part in a cell.", "known_error": "These weren't checked against measurements, and defect levels in a quenched cell's gap can inflate them. In 99 chalcogenide cells the electronic constant was a median 6% above that of a method in VASP, and the static one 9%. In this cell, the program warned that the k-points may be too few for this response.", "electronic_dielectric_constant": 10.2, "static_dielectric_constant": 13.4, "mean_born_charges_e": {"Si": 1.01, "Te": -0.93}}, "run_times": ["r²SCAN+rVV10 relaxation, perturbation theory with a field and Allen–Feldman sums in our DFT code (100 atoms): 745 s on 16 vCPUs (AMD EPYC)."]}